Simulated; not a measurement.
{"material": "amorphous SiO₂/largely crystalline HfO₂ with an oxide layer of 75% Nb and 25% Th", "family": "dipole layers between amorphous silica and largely crystalline hafnia", "design": {"dopant": "Nb", "codopant": "Th", "share": 25}, "added_cations_1e14_per_cm2": {"Nb": 5.44, "Th": 1.81}, "method": "Learned potentials made this structure. NEP89 quenched the two films, and PET-MAD relaxed them, and then, with every mass set to 25 u, melted the middle of the stack at 5000 K, held it at 3200 K for 4.5 ps, cooled it to 1400 K in 9 ps and then to 100 K, and relaxed it. r²SCAN at 500 eV (PAW, Γ point, dipole correction) then relaxed it for up to 12 steps, towards 0.12 eV/Å. Atoms tagged 0 stayed where the potentials put them, and those tagged 2 moved as one body. The undoped stacks' and crystalline oxides' values were calculated beforehand in the DFT code, with the same PAW files. A threshold shift is the vacuum step of a blank, which is the same stack with a layer of HfO₂, less this stack's.", "check_against_measurements": "This method missed its check: for six elements, differences between mean shifts were 0.32 V off, where 0.25 was allowed and predicting no change gives 0.44. That supports a large change's direction, and not its size. The other quantities are unchecked. No measured shift was compared for Nb. No measured shift was compared for Th.", "limits": "There is no silicon channel, gate metal or fixed charge, and the layer was put at the interface by hand. The potentials have no explicit long-range electrostatics. PET-MAD's energies favour large dipoles more than r²SCAN's do, so it probably exaggerates differences between layers. The slab's free faces can set its gap. The melt's height is fixed by an assumed volume for each oxide, which the added thickness mostly repeats.", "note": "This is one small glass. Its step scatters from glass to glass by 0.6 to 1.2 V, depending on the layer, so only the mean of many is a prediction. A state's shares are as the DFT code divides it among the atoms, and another division would give other shares.", "zero_of_the_shifts": "The blank only adds HfO₂ to HfO₂, which should shift nothing, yet its vacuum step lies 0.26 ± 0.05 V from that of the stack with no layer, for an unknown cause. So the zero of these shifts is unsure by about that much, and those from the blank were mostly more negative than the measured ones. This layer's mean shift is negative from the blank and positive from the stack with no layer, so the calculation doesn't show which way it moves a threshold.", "threshold_shift_of_all_cells_V": {"mean": -0.131, "standard_error": 0.058, "cells": 126, "mean_from_the_stack_with_no_layer": 0.15}, "r2SCAN": {"vacuum_step_hafnia_less_silica_eV": -0.616, "slab_gap_eV": 1.753, "highest_filled_state_shares": {"O": 0.95, "Si": 0.0, "Hf": 0.04, "Nb": 0.0, "Th": 0.0}, "lowest_empty_state_shares": {"O": 0.32, "Si": 0.0, "Hf": 0.01, "Nb": 0.65, "Th": 0.01}, "threshold_shift_V": -0.475, "largest_force_left_eV_per_angstrom": 0.093, "dopants": {"Nb": {"effective_coordination_number": 4.69, "oxygen_bond_angstrom": 1.916, "share_of_its_oxygens_on_Si": 0.08, "share_of_its_oxygens_on_Hf": 0.62}, "Th": {"effective_coordination_number": 5.04, "oxygen_bond_angstrom": 2.282, "share_of_its_oxygens_on_Si": 0.09, "share_of_its_oxygens_on_Hf": 0.55}}, "Si_O_Si_bridges": 44, "oxygens_on_one_Si": 8, "O_O_bonds": 0}, "structure_from_the_learned_potentials": {"cell_angstrom": [10.5, 10.5, 30.0], "elements": "O O O Si O O Si Si O O O O O O Si O O Si Si O O O Si O O Si Si Si Si O O O Si Si O O O O O O O O O Si O Si O O O O O O Si Si Si O Si O Si O Si O O Si O Si Si O O O O O O O Hf Hf O O O Hf O O O Hf O Hf Hf O O O O Hf O Hf O O Hf O Hf O Hf O O Hf O Hf O O O O O O Hf O O O O Hf Hf Hf O O O O O Hf O Hf O O O Hf Hf Hf O O Hf O Hf O O O O O O O O O O O Nb Nb O Th Th O O Nb O O O O Nb O O O Nb O O O Nb", "tags": "010101000100110001111001111100000010100001110011001100111000000011110011212111122111122221111111211112222122122221112211222111121211211221221121111111111111111111111111111", "positions_angstrom": [[1.491, 1.993, 8.939], [3.269, 4.284, 13.291], [9.067, 2.102, 5.433], [4.138, 0.654, 11.439], [9.126, 8.83, 7.591], [2.014, 7.603, 12.823], [10.117, 4.784, 8.315], [3.852, 3.66, 6.602], [1.049, 8.034, 7.657], [5.306, 8.557, 10.075], [8.272, 7.332, 5.59], [5.706, 0.946, 8.16], [7.16, 1.961, 10.107], [0.418, 10.154, 8.948], [5.2, 6.271, 7.216], [8.322, 10.027, 5.395], [3.523, 3.583, 8.162], [0.516, 0.998, 9.812], [0.751, 8.306, 13.584], [10.375, 5.11, 12.738], [7.546, 8.562, 11.701], [2.605, 4.09, 5.69], [10.39, 8.672, 8.593], [0.909, 0.649, 11.328], [8.538, 6.26, 11.312], [8.494, 2.141, 11.039], [6.467, 9.373, 10.8], [9.469, 4.942, 11.393], [1.323, 4.971, 6.064], [8.034, 4.657, 5.787], [4.728, 7.453, 6.211], [4.507, 6.543, 8.664], [7.152, 0.854, 8.911], [3.943, 8.838, 6.506], [2.874, 7.693, 10.364], [4.949, 4.838, 6.512], [10.2, 4.794, 9.932], [9.481, 3.463, 7.611], [6.614, 1.457, 5.714], [8.233, 0.871, 7.692], [0.058, 4.29, 5.325], [7.4, 9.952, 9.64], [0.529, 7.466, 14.96], [4.042, 7.933, 9.28], [1.112, 4.947, 7.692], [1.286, 8.006, 6.045], [9.637, 1.835, 9.947], [2.693, 3.485, 10.805], [4.82, 10.1, 6.08], [6.773, 6.34, 7.478], [8.515, 3.656, 11.588], [9.827, 8.056, 9.993], [9.26, 3.594, 5.994], [5.319, 1.043, 6.57], [2.921, 2.638, 9.402], [4.541, 7.559, 12.428], [2.702, 3.011, 12.373], [9.29, 6.03, 7.675], [9.034, 8.709, 5.966], [0.013, 8.662, 5.317], [8.076, 6.075, 6.594], [2.578, 8.879, 5.656], [1.52, 6.485, 5.567], [8.101, 0.973, 6.069], [5.717, 0.082, 11.68], [3.145, 8.213, 11.868], [8.995, 7.798, 11.367], [9.94, 8.117, 12.628], [3.565, 8.89, 8.086], [4.25, 2.17, 6.174], [3.827, 1.343, 9.99], [8.698, 1.178, 12.351], [6.834, 5.49, 23.977], [8.155, 7.378, 19.214], [4.122, 5.727, 24.077], [6.999, 0.264, 18.681], [6.571, 6.749, 16.644], [5.867, 9.508, 17.596], [10.187, 6.115, 17.862], [4.238, 1.824, 24.116], [8.146, 0.375, 24.119], [4.781, 4.518, 19.144], [3.348, 9.749, 19.117], [4.421, 8.985, 20.534], [1.871, 5.518, 15.714], [6.903, 7.417, 23.29], [1.339, 3.683, 22.508], [5.2, 7.44, 24.51], [10.419, 3.607, 24.096], [2.612, 2.975, 15.732], [3.209, 7.447, 21.291], [0.159, 0.936, 13.194], [9.108, 10.122, 14.442], [1.547, 10.303, 18.65], [8.306, 1.39, 21.728], [2.142, 4.533, 20.778], [9.496, 9.197, 23.912], [0.315, 7.072, 20.837], [3.632, 5.817, 20.129], [8.778, 10.142, 19.467], [9.593, 1.63, 20.129], [7.962, 8.175, 24.683], [8.249, 6.3, 22.146], [9.112, 5.227, 23.671], [5.629, 2.074, 22.683], [0.482, 5.213, 19.727], [2.652, 2.234, 23.035], [4.832, 5.514, 22.262], [6.045, 10.409, 20.42], [2.267, 5.14, 23.514], [2.916, 0.116, 24.276], [8.421, 9.131, 22.202], [6.324, 3.996, 22.529], [9.944, 3.554, 19.944], [3.389, 9.982, 21.964], [4.933, 7.337, 19.313], [10.195, 6.887, 24.156], [4.111, 9.054, 23.746], [5.0, 7.826, 17.4], [0.023, 5.451, 14.69], [4.569, 3.774, 24.591], [5.43, 0.135, 24.237], [7.957, 3.414, 23.575], [10.279, 3.774, 15.753], [5.53, 1.94, 18.043], [6.561, 3.657, 18.976], [7.042, 4.091, 20.776], [9.323, 1.919, 23.453], [4.893, 3.804, 16.055], [0.144, 0.469, 24.064], [9.009, 8.447, 16.764], [9.393, 8.382, 20.383], [6.766, 0.234, 22.611], [1.273, 7.481, 17.292], [0.518, 8.567, 18.891], [2.815, 7.467, 23.972], [1.625, 0.338, 22.543], [7.986, 0.507, 16.636], [1.231, 6.944, 22.765], [5.736, 8.888, 22.343], [0.269, 1.994, 21.983], [10.496, 5.135, 22.114], [0.773, 8.913, 22.879], [7.843, 2.042, 19.088], [4.856, 0.868, 15.459], [10.481, 1.287, 17.951], [7.652, 4.67, 17.672], [1.222, 3.831, 18.144], [6.24, 8.74, 14.553], [0.849, 0.278, 20.464], [8.412, 6.866, 17.41], [5.608, 7.16, 13.912], [2.163, 6.27, 18.783], [7.174, 4.429, 15.488], [6.987, 0.427, 14.338], [2.582, 1.322, 17.502], [3.842, 1.819, 12.531], [3.38, 4.672, 15.115], [0.914, 9.556, 16.746], [1.148, 9.832, 13.745], [3.299, 9.818, 11.792], [8.805, 5.975, 15.449], [4.197, 1.955, 16.709], [4.441, 6.318, 15.143], [7.244, 2.506, 14.524], [0.205, 1.308, 15.324], [0.907, 2.67, 16.848], [6.753, 5.797, 13.624], [3.13, 7.949, 16.849], [1.317, 2.592, 13.058], [9.742, 10.386, 16.212]]}, "structure_after_r2SCAN": {"cell_angstrom": [10.5, 10.5, 30.0], "elements": "O O O Si O O Si Si O O O O O O Si O O Si Si O O O Si O O Si Si Si Si O O O Si Si O O O O O O O O O Si O Si O O O O O O Si Si Si O Si O Si O Si O O Si O Si Si O O O O O O O Hf Hf O O O Hf O O O Hf O Hf Hf O O O O Hf O Hf O O Hf O Hf O Hf O O Hf O Hf O O O O O O Hf O O O O Hf Hf Hf O O O O O Hf O Hf O O O Hf Hf Hf O O Hf O Hf O O O O O O O O O O O Nb Nb O Th Th O O Nb O O O O Nb O O O Nb O O O Nb", "tags": "010101000100110001111001111100000010100001110011001100111000000011110011212111122111122221111111211112222122122221112211222111121211211221221121111111111111111111111111111", "positions_angstrom": [[1.491, 1.993, 8.939], [3.289, 4.348, 13.18], [9.067, 2.102, 5.433], [4.11, 0.672, 11.409], [9.126, 8.83, 7.591], [1.95, 7.644, 12.765], [10.117, 4.784, 8.315], [3.852, 3.66, 6.602], [1.049, 8.034, 7.657], [5.298, 8.564, 10.051], [8.272, 7.332, 5.59], [5.706, 0.946, 8.16], [7.147, 1.99, 10.071], [0.408, 10.167, 8.903], [5.2, 6.271, 7.216], [8.322, 10.027, 5.395], [3.523, 3.583, 8.162], [0.5, 1.003, 9.781], [0.723, 8.383, 13.544], [10.372, 5.155, 12.679], [7.506, 8.564, 11.687], [2.605, 4.09, 5.69], [10.39, 8.672, 8.593], [0.89, 0.651, 11.288], [8.523, 6.285, 11.255], [8.49, 2.18, 10.983], [6.44, 9.388, 10.787], [9.459, 4.977, 11.355], [1.323, 4.971, 6.064], [8.034, 4.657, 5.787], [4.728, 7.453, 6.211], [4.507, 6.543, 8.664], [7.152, 0.854, 8.911], [3.943, 8.838, 6.506], [2.839, 7.71, 10.328], [4.949, 4.838, 6.512], [10.222, 4.811, 9.918], [9.481, 3.463, 7.611], [6.614, 1.457, 5.714], [8.233, 0.871, 7.692], [0.058, 4.29, 5.325], [7.4, 9.961, 9.644], [0.522, 7.564, 14.929], [4.031, 7.93, 9.276], [1.112, 4.947, 7.692], [1.286, 8.006, 6.045], [9.627, 1.856, 9.893], [2.696, 3.517, 10.754], [4.82, 10.1, 6.08], [6.773, 6.34, 7.478], [8.499, 3.697, 11.517], [9.828, 8.09, 10.001], [9.26, 3.594, 5.994], [5.319, 1.043, 6.57], [2.915, 2.64, 9.387], [4.492, 7.58, 12.378], [2.696, 3.056, 12.319], [9.29, 6.03, 7.675], [9.034, 8.709, 5.966], [0.013, 8.662, 5.317], [8.076, 6.075, 6.594], [2.578, 8.879, 5.656], [1.52, 6.485, 5.567], [8.101, 0.973, 6.069], [5.69, 0.105, 11.641], [3.101, 8.237, 11.832], [8.967, 7.821, 11.356], [9.889, 8.161, 12.626], [3.565, 8.89, 8.086], [4.25, 2.17, 6.174], [3.819, 1.346, 9.954], [8.683, 1.216, 12.278], [6.792, 5.629, 23.772], [8.171, 7.51, 19.037], [4.08, 5.866, 23.872], [6.94, 0.429, 18.511], [6.572, 6.946, 16.426], [5.814, 9.673, 17.422], [10.182, 6.244, 17.637], [4.197, 1.963, 23.912], [8.104, 0.514, 23.914], [4.739, 4.668, 18.914], [3.313, 9.871, 18.918], [4.39, 9.126, 20.343], [1.881, 5.613, 15.596], [6.862, 7.556, 23.086], [1.298, 3.822, 22.303], [5.159, 7.579, 24.305], [10.378, 3.746, 23.891], [2.602, 3.076, 15.582], [3.18, 7.589, 21.099], [0.132, 0.984, 13.147], [9.112, 10.236, 14.352], [1.514, 10.434, 18.499], [8.258, 1.535, 21.523], [2.111, 4.679, 20.577], [9.455, 9.336, 23.707], [0.28, 7.211, 20.634], [3.61, 5.958, 19.942], [8.721, 10.287, 19.241], [9.543, 1.78, 19.938], [7.921, 8.314, 24.479], [8.207, 6.439, 21.941], [9.07, 5.366, 23.466], [5.587, 2.213, 22.479], [0.454, 5.357, 19.534], [2.611, 2.372, 22.83], [4.79, 5.653, 22.057], [5.99, 10.578, 20.24], [2.226, 5.278, 23.309], [2.875, 0.255, 24.071], [8.379, 9.27, 21.997], [6.282, 4.134, 22.324], [9.914, 3.696, 19.732], [3.339, 10.125, 21.749], [4.898, 7.488, 19.107], [10.154, 7.026, 23.952], [4.07, 9.193, 23.541], [4.98, 7.981, 17.204], [0.016, 5.549, 14.617], [4.528, 3.913, 24.386], [5.388, 0.274, 24.032], [7.915, 3.553, 23.37], [10.221, 3.873, 15.62], [5.486, 2.079, 17.905], [6.52, 3.817, 18.784], [6.999, 4.226, 20.571], [9.282, 2.058, 23.248], [4.892, 3.879, 15.916], [0.102, 0.608, 23.859], [8.98, 8.602, 16.599], [9.41, 8.565, 20.192], [6.724, 0.373, 22.406], [1.276, 7.614, 17.113], [0.479, 8.702, 18.7], [2.773, 7.606, 23.767], [1.584, 0.476, 22.338], [7.932, 0.661, 16.482], [1.19, 7.084, 22.56], [5.695, 9.027, 22.138], [0.231, 2.139, 21.768], [10.456, 5.268, 21.9], [0.732, 9.052, 22.675], [7.814, 2.208, 18.877], [4.82, 0.98, 15.306], [10.447, 1.404, 17.801], [7.611, 4.872, 17.5], [1.201, 3.959, 17.967], [6.169, 8.897, 14.422], [0.744, 0.34, 20.301], [8.391, 6.993, 17.246], [5.627, 7.265, 13.827], [2.14, 6.409, 18.6], [7.161, 4.537, 15.314], [6.978, 0.543, 14.266], [2.536, 1.463, 17.375], [3.82, 1.85, 12.484], [3.383, 4.768, 14.994], [0.924, 9.708, 16.589], [1.149, 9.899, 13.688], [3.27, 9.839, 11.755], [8.786, 6.1, 15.292], [4.164, 2.048, 16.57], [4.465, 6.389, 15.03], [7.245, 2.646, 14.341], [0.176, 1.421, 15.22], [0.895, 2.781, 16.689], [6.767, 5.916, 13.479], [3.121, 8.078, 16.628], [1.299, 2.648, 12.973], [9.709, 10.497, 16.149]]}, "run_times": ["melt and quench of 2 cells with the learned potential PET-MAD, 64 runs (171 atoms): 2,318 to 5,538 s each on 4 vCPUs (AMD EPYC, Intel Xeon).", "r²SCAN relaxation, 128 runs (171 atoms): 137 to 704 s each on 16 vCPUs (AMD EPYC, Intel Xeon).", "HSE06 single point, 4 runs (171 atoms): 494 to 1,164 s each on 16 vCPUs (AMD EPYC, Intel Xeon)."]}